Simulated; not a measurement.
{"formula": "Ti2NiP5", "space_group": "Pnma", "property": "surface energy and work function", "of": {"face": "(1 0 1)", "termination": "Ni, with 2 P at 0.26 Å beneath it as cut"}, "method": {"name": "r²SCAN on a slab", "program": "dft", "known_error": "In our r²SCAN tests, work functions were 0.2 eV too low on average and up to 0.7 (37 faces of 16 crystals), and five elements' mean surface energies within 21% of measurement; compounds' are untested."}, "notes": ["The slab has no spin, so any moment that Ni would take up at the face is left out.", "The surface stress is rough: in our test on one face of a metal, it went from 0.8 to 1.9 N/m with the mesh and the thickness.", "The cut breaks 10.8 Ni–P (2.16 to 2.30 Å), 7.2 P–P (2.21 Å), 7.2 Ti–P (2.56 Å) and 3.6 Ti–Ni (2.88 Å) bonds per nm², for the two new faces together.", "The slab is bare and stoichiometric. A learned potential (PET-OMat) chose its cut and starting positions, from which r²SCAN relaxed it. A reconstruction may have been missed, and no other thickness was tried."], "caution": "Some of these results are doubtful; see the notes after them.", "values": {"surface_energy_J_per_m2": 1.48, "work_function_eV": 4.58, "tensile_surface_stress_averaged_over_directions_N_per_m": 1.6, "outer_atoms_move_out_from_slab_middle_A": {"Ni": -0.36}}, "structure": {"cell": {"a": 11.128, "b": 3.323, "c": 12.413}, "sites": [["Ti", "4c", 0.0964, 0.25, 0.234], ["Ti", "4c", 0.344, 0.25, 0.401], ["Ni", "4c", 0.3451, 0.25, 0.1709], ["P", "4c", 0.0666, 0.25, 0.0353], ["P", "4c", 0.0736, 0.25, 0.769], ["P", "4c", 0.2829, 0.25, 0.6131], ["P", "4c", 0.3241, 0.25, 0.8742], ["P", "4c", 0.4375, 0.25, 0.018]], "relaxed_in": "r²SCAN", "starting_structure": "a calculated one from the Materials Project", "slab": {"atoms": 64, "thickness_A": 16.6, "surface_cell": {"a": 3.32, "b": 16.67, "gamma": 90.0}}}, "ground_state": {"method": "r²SCAN", "program": "dft", "energy_above_hull_meV_per_atom": 0, "magnetic_order": "none"}, "notes_on_the_results": {"notes": ["Relaxing forms new Ni–P bonds of 2.19 Å in place of severed ones.", "It moves P atoms by up to 1.4 Å, so the values are of a face that has rearranged, and may no longer end as it was cut."]}, "run_times": {"this_property": ["The learned potential PET-OMat, first guess at the structure, which DFT may not use (32 atoms): 8 s on 4 vCPUs (Intel Xeon).", "The learned potential PET-OMat, screening and relaxations of candidate slabs, 5 runs: from 56 s (at most 112 atoms, 1 face) to 6.1 min (at most 112 atoms, 7 faces) on 16 vCPUs (AMD EPYC), summing to 15 min.", "r²SCAN relaxation in a fixed cell, 4 runs (cell with vacuum): from 44 s (32 atoms, 33 k-points, 6 steps) to 2.3 min (64 atoms, 33 k-points, 6 steps) on 16 vCPUs (Intel Xeon), summing to 4.9 min.", "r²SCAN single point, 7 runs: from 32 s (32 atoms, 510 k-points) to 1.9 min (64 atoms, 68 k-points, cell with vacuum) on 16 vCPUs, summing to 6.4 min.", "Together these used 7.0 vCPU-hours.", "These runs were for 4 cuts of its faces together."]}}